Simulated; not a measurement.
{"formula": "LaRhAs", "space_group": "I4_1md", "property": "orbital make-up of the electronic states", "method": {"name": "r²SCAN, with Löwdin's projections of the states", "program": "our DFT code", "known_error": "In our tests on 61 crystals, our DFT code and VASP agreed within 0.05 eV on a centre and 1 point on a share nine times in ten, but another choice of orbitals often changes a share by 10 to 60% of itself, and typically moves a centre by 0.1 eV, or by 0.3 for an early metal's d and 0.7 for a metal's p."}, "notes": ["Our DFT code projects the states on free atoms' orbitals, made orthogonal by Löwdin's method, and our own script averages over energy, so counts and shares are approximate.", "A shell's centre is the mean energy of the middle 80% of its filled states, over all its element's atoms, and its marks are the means around their 10% and 90% points. Its count includes its share of the bonds, so a formally empty shell has one too.", "Energies are from the Fermi level, and states are counted down to −12 eV, or −17 for La 5d, As 4s and As 4p. A shell may have gaps between its marks, so its centre is a mean and needn't be a level. Weight in a distant band can pull a mark far out, and the centre too.", "Densities of states are of both spins, and are converged to about 5%, except beside narrow peaks and in dips. Those at the Fermi level are averaged over about 0.1 eV, so beside a steep edge they take in its tail.", "The rest of the states lies in shells that aren't named, such as most elements' outer s, or in no orbital, as between the atoms. Most metals' empty p shells aren't projected on, so their neighbours' counts and shares take in part of that weight.", "The d shell of La is wide enough to take in part of the neighbours' states, so its weight in the filled states and at the Fermi level can be too high.", "The f shell of La is empty in the free atom, so its count is mixed in from other states, and its weight in the filled states and at the Fermi level depends much on the projection."], "structure": {"cell": {"a": 4.197, "c": 15.003}, "sites": [["La", "4a", 0, 0, 0], ["Rh", "4a", 0, 0, 0.4154], ["As", "4a", 0, 0, 0.5801]], "relaxed_in": "r²SCAN", "starting_structure": "a measured one from the Crystallography Open Database"}, "values": {"filled_shells": {"La 5d": {"electrons_per_atom": 2.0, "centre_eV": -2.56, "lower_mark_eV": null, "upper_mark_eV": -0.5}, "La 4f": {"electrons_per_atom": 0.2, "centre_eV": -1.66, "lower_mark_eV": -4.4, "upper_mark_eV": -0.3}, "Rh 4d": {"electrons_per_atom": 8.4, "centre_eV": -2.28, "lower_mark_eV": -4.3, "upper_mark_eV": -0.8}, "As 4s": {"electrons_per_atom": 1.5, "centre_eV": -11.19, "lower_mark_eV": -11.5, "upper_mark_eV": -8.7}, "As 4p": {"electrons_per_atom": 3.6, "centre_eV": -3.35, "lower_mark_eV": -4.9, "upper_mark_eV": -0.7}}, "states_at_the_fermi_level_per_eV_per_atom": 0.49, "mean_states_per_eV_per_atom_in_ranges_from_the_fermi_level": {"−1.5 to 0 eV": 0.83, "−0.3 to 0 eV": 0.62, "0 to 0.3 eV": 0.44, "0 to 1.5 eV": 0.53}, "shares_at_the_fermi_level_percent": {"Rh 4d": 37, "As 4p": 26, "La 5d": 25, "La 4f": 5, "As 4s": 1, "the rest": 6}, "states_at_the_fermi_level_per_eV_per_atom_of_its_element": {"La 5d": 0.37, "La 4f": 0.071, "Rh 4d": 0.55, "As 4s": 0.017, "As 4p": 0.38}}, "ground_state": {"method": "r²SCAN", "program": "our DFT code", "energy_above_hull_meV_per_atom": 0, "magnetic_order": "none"}, "notes_on_the_results": {"notes": ["Part of La 5d lies far down, among the s bands, which pull its lower mark down to −7.7 eV, so that isn't given as a value.", "Within 1.5 eV of the Fermi level the density of states, per eV and atom and averaged over about 0.1 eV, is highest (1.13) at the lower end of that range. Within 1.5 eV of the Fermi level it is lowest (0.43) at +0.20 eV."]}, "run_times": {"this_property": ["Our DFT code, r²SCAN single point with density of states (6 atoms, 9×9×9 k-mesh, 16×16×16 k-mesh for the density of states): 19 s on 16 vCPUs (AMD EPYC)."]}}